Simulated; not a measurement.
{"formula": "HfTa2Sn", "space_group": "P2_1/m", "property": "optical response and colour of a metal", "method": {"name": "r²SCAN", "program": "dft", "known_error": "In our tests on 21 metals, its reflectance near 633 nm missed the measured one by 4 percentage points in the median, but by 19 to 28 in copper, TiN and AuAl₂, and in an earlier test by 38 in VN."}, "notes": ["The spectrum is that of independent particles, without local fields or spin–orbit coupling. The free electrons' damping isn't calculated, but taken as 0.1 eV. The transitions between bands are smeared by 0.1 eV, and their lifetimes, which would smooth peaks and dips, are left out.", "A reflectance is a flat surface's at normal incidence, and the colour is that of its mirror reflection in daylight. They and ε are means over polarisations. The film is free-standing and has that mean ε, and the sunlight is AM1.5G. The sphere is far smaller than the wavelength, and a value for a range is a mean over photon energy.", "The lowest plasmon is taken as the first energy at which ε₁ rises through zero with an ε₂ under 2, or under 5 if that zero is sharp. The strongest peak of energy loss can lie far higher. Over 8 eV ε₁ often grazes zero, so the plasmon can be many eV wide, and another zero could have counted. Its energy hasn't been tested against measurement."], "structure": {"cell": {"a": 4.337, "b": 3.694, "c": 10.268, "beta": 101.51}, "sites": [["Hf", "2e", 0.1812, 0.25, 0.3845], ["Ta", "2e", 0.5523, 0.25, 0.1094], ["Ta", "2e", 0.9442, 0.25, 0.8832], ["Sn", "2e", 0.3458, 0.25, 0.6739]], "relaxed_in": "r²SCAN", "starting_structure": "a calculated one from the Alexandria database"}, "values": {"unscreened_plasma_energy_of_free_electrons_eV": 3.85, "least_unscreened_plasma_energy_over_polarisations_eV": 2.46, "polarisation_of_plasmon_and_onset": "in the direction in which the crystal conducts best", "lowest_plasmon_eV": 19.24, "interband_onset_eV": null, "reflectance_percent": {"450 nm": 47, "550 nm": 51, "633 nm": 52, "650 nm": 53}, "permittivity_at_633_nm": {"ε1": 2.2, "ε2": 20}, "interband_ε2": {"0.5 eV": 64, "0.75 eV": 38, "1 eV": 26, "1.25 eV": 21, "1.5 eV": 25, "2 eV": 20, "3 eV": 14, "5 eV": 13}, "colour_CIELAB": {"L*": 77, "a*": 0, "b*": 4, "C*": 4}, "sunlight_absorbed_by_an_opaque_piece_percent": 45, "daylight_through_a_10_nm_film_percent": 24, "width_of_hyperbolic_range_eV": 0.0, "absorption_of_a_small_sphere_in_water_um2_per_um3": {"400 to 700 nm": 14, "700 to 1350 nm": 5.4}, "mean_interband_ε2_from_800_to_2500_nm": 32}, "ground_state": {"method": "r²SCAN", "program": "dft", "energy_above_hull_meV_per_atom": 49, "magnetic_order": "none"}, "notes_on_the_results": {"notes": ["The free electrons' plasma energy is 3.85 eV (4.7 along b, 4.0 along a and 2.5 perpendicular to the ab plane). The plasmon is given for light polarised in the direction in which the crystal conducts best. That polarisation's ε₁ first rises through zero at 1.27 eV, but with an ε₂ of 23 that is too damped to count as a plasmon. The lowest zero that is sharp, or has little loss, is the plasmon at 19.24 eV.", "For light polarised in the direction in which the crystal conducts best, the ε₂ of the transitions between bands is already over 1 at 0.3 eV, the lowest energy that is looked at, so no onset is given. A clear window, in which it stays under 1 just above the plasmon, is looked for only where the plasmon lies under 5 eV.", "At 633 nm, depending on the polarisation, the reflectance runs from 47 to 56%, a contrast of 9 points.", "The absorption of a small sphere of it in water has no strong, clear peak between 0.5 and 5 eV, but rises to 38 μm² per μm³ by 5 eV. The sphere's plasmon needs ε₁ near −3.5 and a small ε₂.", "From 4.64 eV to 6.37 eV, ε₁ is negative for one polarisation and positive for another, and that is the widest of several such stretches. But to count as hyperbolic it has to be larger in size than ε₂ in both, and no such range is 0.05 eV wide. Within that stretch it comes nearest at 5.60 eV, where ε is −3.8 + 11i along b and 2.3 + 9.5i perpendicular to the ab plane."]}, "run_times": {"this_property": ["r²SCAN single point with independent-particle optics (8 atoms, 360 k-points, 145 bands, k·p interpolation between the k-points): 2.9 min on 4 vCPUs (AMD EPYC)."]}}